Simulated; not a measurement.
{"formula": "Co3Al2Si3", "space_group": "P-1", "property": "band gap", "method": {"name": "HSE06, without phonons or spin–orbit coupling", "program": "dft", "known_error": "In our tests HSE06 closed several narrow gaps, of up to 0.3 eV, and an optical one of 0.75 eV. A zero can also be false where the real crystal has a lower symmetry."}, "notes": ["The remaining notes are on the crystal's structure and ground state.", "r²SCAN puts the magnetic metals Cr, Fe and Co too low in energy beside many of their compounds, so one that has been made can seem unstable, most of all where that element is among its competing phases."], "caution": "Some of these results are doubtful; see the notes after them.", "values": {"band_gap_eV": 0.0, "sizes_of_the_largest_moments_within_atomic_spheres_μB": {"Co": 0.74}}, "structure": {"cell": {"a": 4.662, "b": 6.259, "c": 7.346, "alpha": 97.48, "beta": 108.44, "gamma": 103.81}, "sites": [["Co", "2i", 0.0152, 0.2998, 0.4148], ["Co", "2i", 0.1374, 0.3191, 0.0622], ["Co", "2i", 0.3838, 0.0071, 0.2219], ["Al", "2i", 0.0904, 0.65, 0.2767], ["Al", "2i", 0.3956, 0.675, 0.0083], ["Si", "2i", 0.1497, 0.9884, 0.8709], ["Si", "2i", 0.2701, 0.0468, 0.5127], ["Si", "2i", 0.4569, 0.5903, 0.6474]], "relaxed_in": "r²SCAN", "starting_structure": "a guess, made by putting other elements into another crystal's structure, and relaxing or resizing it with learned potentials"}, "ground_state": {"method": "r²SCAN", "program": "dft", "energy_above_hull_meV_per_atom": 113, "band_gap_eV": 0.0, "magnetic_order": "ferromagnetic", "kind_of_order_is_decided_in_this_method": false}, "notes_on_the_results": {"notes": ["Neither spin has a gap at the Fermi level in HSE06.", "HSE06's run for the gap ends with other moments than the ground state's: the net moment per formula unit goes from 0.96 to 1.27 μB.", "The remaining notes are on the crystal's structure and ground state.", "The magnetic order is undecided, since the lowest states are too close to rank with confidence. DFT often gives a metal weak moments that the real one lacks, so this one's may not be real."]}, "run_times": {"this_property": ["HSE06 single point with band energies (16 atoms, 90 k-points, bands at 10 k-points, spin-polarised): 26 min on 16 vCPUs (AMD EPYC).", "HSE06 single point (16 atoms, 90 k-points, spin-polarised): 8.8 min on 16 vCPUs (AMD EPYC).", "Together these used 9.2 vCPU-hours."]}}